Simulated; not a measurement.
{"formula": "Hf4Pd7Ga6", "space_group": "Im-3m", "property": "plasma frequency and Fermi velocity", "method": {"name": "r²SCAN", "program": "The DFT code and BoltzTraP2 26.3.1", "known_error": "In our tests on 28 metals, its plasma frequencies missed the measured ones by 13% in the median and were mostly too high, most of all in the magnets Fe and FeSn, at 1.7 and 2.6 times the measured."}, "notes": ["BoltzTraP2 interpolated the bands from 195 irreducible k-points. The sums over the Fermi surface are at 300 K, without spin–orbit coupling. The plasma frequency is Drude's, unscreened. All electrons are taken to have one mean free path λ, which isn't calculated. Correlations that make electrons heavier are left out."], "structure": {"cell": {"a": 8.225}, "sites": [["Hf", "8c", 0.25, 0.25, 0.25], ["Pd", "2a", 0, 0, 0], ["Pd", "12d", 0.25, 0, 0.5], ["Ga", "12e", 0.3114, 0, 0]], "relaxed_in": "r²SCAN", "starting_structure": "a calculated one from the Alexandria database"}, "values": {"plasma_frequency_eV": 2.62, "rms_fermi_velocity_1e5_m_per_s": 3.08, "resistivity_times_mean_free_path_1e-16_ohm_m2": 22.9}, "ground_state": {"method": "r²SCAN", "program": "dft", "energy_above_hull_meV_per_atom": 55, "magnetic_order": "none"}, "notes_on_the_results": {"notes": ["On their own k-mesh, these sums have 0.45 states per eV and atom at the Fermi level."]}, "run_times": {"this_property": ["r²SCAN single point with band energies (17 atoms, 6×6×6 k-mesh, bands at 20 k-points): 30 s on 4 vCPUs (Intel Xeon).", "r²SCAN single point with band energies, 6 runs (17 atoms, 6×6×6 k-mesh): from 14 s (bands at 35 k-points) to 61 s (bands at 320 k-points) on 16 vCPUs, summing to 3.6 min.", "BoltzTraP2, band interpolation and Boltzmann transport, 4 runs (17 atoms, 9 bands): from 3 s (84 irreducible k-points) to 4 s (35 irreducible k-points) on 4 vCPUs (AMD EPYC), summing to 14 s.", "Together these used 61 vCPU-minutes."]}}